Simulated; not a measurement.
{"formula": "TiCrAl6", "space_group": "P4/mmm", "property": "Bader charges", "method": {"name": "r²SCAN, with Bader's analysis of the density", "program": "our DFT code", "known_error": "In our tests on over 100 crystals, our DFT code's and VASP's mean charges of an element differed by 0.01 e in the median, and by about 0.3 e at most, in perchlorates, where our DFT code's match a calculation with all the electrons."}, "notes": ["Sites are numbered by element in the order of the structure's list, and are given only where an element's atoms differ by 0.05 e or more.", "A Bader charge is not an oxidation state: in a salt it's usually smaller, and in an alloy it also counts how the atoms share the space.", "Our own script averages the atoms' charges, and gives any maximum of the density on a bond between two like atoms of a non-metal or metalloid to those atoms.", "Electrons between the atoms, as in an electride, count as an atom's unless the density has a maximum there.", "The remaining notes are on the crystal's structure and ground state.", "r²SCAN puts the magnetic metals Cr, Fe and Co too low in energy beside many of their compounds, so one that has been made can seem unstable, most of all where that element is among its competing phases.", "r²SCAN can give a metal moments that are too large, or that the real one lacks, and can choose the wrong order."], "caution": "The crystal's structure or ground state is in some doubt; see the notes after the results.", "values": {"mean_charges_e": {"Ti": 0.88, "Cr": -0.08, "Al": -0.13}, "charges_of_unlike_sites_e": {"Al1": -0.24, "Al2": -0.1, "Al3": -0.11}, "mean_basin_volumes_Å3": {"Ti": 12.2, "Cr": 14.9, "Al": 15.8}}, "structure": {"cell": {"a": 3.925, "c": 7.901}, "sites": [["Ti", "1a", 0, 0, 0], ["Cr", "1b", 0, 0, 0.5], ["Al", "1c", 0.5, 0.5, 0], ["Al", "1d", 0.5, 0.5, 0.5], ["Al", "4i", 0, 0.5, 0.2561]], "relaxed_in": "r²SCAN", "starting_structure": "a calculated one from the Alexandria database"}, "ground_state": {"method": "r²SCAN", "program": "our DFT code", "energy_above_hull_meV_per_atom": 39, "magnetic_order": "ferromagnetic"}, "notes_on_the_results": {"notes": ["The remaining notes are on the crystal's structure and ground state.", "Another structure of this formula, one built by analogy with a form of TiMoAl₆, in space group P4/mmm too but with its atoms arranged differently, lies 29 meV per atom below the crystal."]}, "run_times": {"this_property": ["Our DFT code, r²SCAN single point with Bader charges (8 atoms, 784 k-points, spin-polarised): 37 s on 4 vCPUs (Intel Xeon)."]}}